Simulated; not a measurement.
{"formula": "Ti3W", "space_group": "Fm-3m", "property": "surface energy and work function", "of": {"face": "(1 1 0)", "termination": "Ti3W, with Ti3W at 2.27 Å beneath it as cut"}, "method": {"name": "r²SCAN on a slab", "program": "dft", "known_error": "In our r²SCAN tests on four faces of Fe and Ni, work functions were 0.25 to 1.0 eV too low, and Fe's mean surface energy matched measurement; other magnets' are untested."}, "notes": ["Those differ slightly, which adds to the error of any difference between the runs, and can by itself fail a check.", "The slab was started in the crystal's magnetic order, and no other was tried at the face.", "The surface stress is rough: in our test on one face of a metal, it went from 0.8 to 1.9 N/m with the mesh and the thickness.", "The moments are sizes, for each element's outermost atoms, however deep those lie. Each is within a sphere whose radius is about 0.4 of its atom's shortest bond, so a change in that bond at the face changes the value by that alone.", "The cut breaks 27.5 Ti–Ti (2.78 to 3.21 Å) and 27.5 Ti–W (2.78 to 3.21 Å) bonds per nm², for the two new faces together.", "The slab is bare and stoichiometric. A learned potential (PET-OMat) chose its cut and starting positions, from which r²SCAN relaxed it, with its middle held. A reconstruction may have been missed, and no other thickness was tried.", "The values leave out spin–orbit coupling.", "The remaining notes are on the crystal's structure and ground state.", "r²SCAN can give a metal moments that are too large, or that the real one lacks, and can choose the wrong order."], "values": {"surface_energy_J_per_m2": 2.06, "work_function_eV": 4.19, "tensile_surface_stress_averaged_over_directions_N_per_m": 0.8, "outer_atoms_move_out_from_slab_middle_A": {"Ti": -0.05, "W": -0.3}, "moment_within_spheres_of_topmost_atoms_μB": {"Ti": 1.02, "W": 0.41}, "their_moment_within_spheres_in_the_crystal_μB": {"Ti": {"least": 0.5, "greatest": 0.98}, "W": 0.42}}, "structure": {"cell": {"a": 6.418}, "sites": [["Ti", "4a", 0, 0, 0], ["Ti", "8c", 0.25, 0.25, 0.25], ["W", "4b", 0.5, 0.5, 0.5]], "relaxed_in": "r²SCAN", "starting_structure": "an ordered model of a disordered alloy, made by putting other elements into a structure from the Materials Project or the Crystallography Open Database and relaxing it with the learned potential PET-OMat", "slab": {"atoms": 20, "thickness_A": 11.3, "surface_cell": {"a": 4.54, "b": 6.42, "gamma": 90.0}}}, "ground_state": {"method": "r²SCAN", "program": "dft", "energy_above_hull_meV_per_atom": 81, "magnetic_order": "ferromagnetic"}, "notes_on_the_results": {"notes": ["The remaining notes are on the crystal's structure and ground state.", "Another structure of this formula, one from Alexandria in space group P2_1/m, lies 12 meV per atom below the crystal."]}, "run_times": {"this_property": ["The learned potential PET-OMat, first guess at the structure, which DFT may not use (4 atoms): 8 s on 4 vCPUs (Intel Xeon).", "The learned potential PET-OMat, screening and relaxations of candidate slabs, 3 runs (at most 96 atoms): from 25 s (1 face) to 71 s (8 faces) on 16 vCPUs (AMD EPYC), summing to 2.1 min.", "r²SCAN relaxation in a fixed cell, 4 runs (spin-polarised, cell with vacuum): from 26 s (16 atoms, 64 k-points, 5 steps) to 63 s (24 atoms, 40 k-points, 6 steps) on 16 vCPUs (AMD EPYC), summing to 2.6 min.", "r²SCAN single point, 4 runs (spin-polarised): from 27 s (12 atoms, 144 k-points, cell with vacuum) to 50 s (20 atoms, 108 k-points, cell with vacuum) on 16 vCPUs (AMD EPYC), summing to 2.6 min.", "r²SCAN single point, 3 runs (4 atoms, spin-polarised): from 43 s (3,024 k-points) to 78 s (3,132 k-points) on 4 vCPUs (AMD EPYC), summing to 2.8 min.", "r²SCAN single point (24 atoms, 84 k-points, spin-polarised, cell with vacuum): 2.2 min on 16 vCPUs (AMD EPYC).", "Together these used 2.7 vCPU-hours.", "These runs were for 4 cuts of its faces together."]}}